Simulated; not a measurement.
{"formula": "CaBiVO5", "space_group": "Pbca", "property": "relaxed structure and formation energy", "method": {"name": "r²SCAN", "program": "dft", "known_error": "On oxides and halides in our tests, it missed measured formation enthalpies by 0.07 eV per atom and volumes by 1% on average. Its competing phases and elements may have used one too. Put on one zero, their energies agreed within 0.13 meV per atom in nine of ten, but about one magnetic run in fifty ended in another state."}, "notes": ["A learned potential took the relaxation's first steps, and DFT finished it. No distortion of lower symmetry was looked for, except any that an order of spins or orbitals brings, so the crystal may be unstable against one.", "The values with spin–orbit coupling rest on a further run, with no atom moved. All the others leave it out. In our tests on four compounds of Pb, formation energies lay 0.12 eV per atom below measured enthalpies on average without the coupling, and 0.03 below with it.", "The hull is built from a list of measured and predicted phases of these elements, in the same method. Most of those were relaxed by a learned potential and then loosely by DFT, which in a few left the potential's cell as it was.", "In our tests the cohesive energies of 22 transition metals missed by 0.4 eV per atom on average, and a compound carries its elements' errors in proportion.", "Without spin–orbit coupling, which lowers free atoms of Tl, Pb, Bi and Po, the cohesive energy is too high.", "A label such as O1 counts that element's sites, in the structure's order.", "The formation energy is relative to fcc Ca, rhombohedral Bi, bcc V and O₂ molecules.", "With spin–orbit coupling a gap in r²SCAN is usually too narrow, so it needn't be nearer the real one than the gap without."], "caution": "Some of these results are doubtful; see the notes after them.", "values": {"formation_energy_eV_per_atom": -2.522, "energy_above_hull_meV_per_atom": 0, "cohesive_energy_eV_per_atom": 5.43, "band_gap_eV": 3.63, "gap_is_direct": false, "least_direct_gap_eV": 3.68, "density_g_per_cm3": 5.32, "volume_Å3_per_atom": 14.84, "magnetic_order": "none", "formation_energy_with_spin_orbit_eV_per_atom": -2.467, "band_gap_with_spin_orbit_eV": 3.47, "least_direct_gap_with_spin_orbit_eV": 3.52, "dimensions_of_bonding": 3, "is_polar": false, "nearest_neighbours_Å": {"V–O": 1.68, "Bi–O": 2.11, "Ca–O": 2.37}, "neighbours": {"Ca": "7 O at 2.37 to 2.51 Å", "Bi": "5 O at 2.11 to 2.48 Å", "V": "4 O at 1.68 to 1.75 Å [VO₄ tetrahedron, angles 106 to 113°]", "O1": "1 V at 1.75 Å and 2 Bi at 2.32 and 2.48 Å", "O2 and O4": "1 V at 1.68 to 1.70 Å and 2 Ca at 2.39 to 2.44 Å", "O3": "1 V at 1.73 Å, 1 Bi at 2.33 Å and 1 Ca at 2.44 Å", "O5": "2 Bi at 2.11 and 2.17 Å and 2 Ca at 2.37 and 2.51 Å"}, "shortest_distances_of_other_pairs_Å": {"Bi–Bi": 3.49, "Bi–V": 3.5, "Ca–Ca": 3.55, "Ca–V": 3.55, "Ca–Bi": 3.65, "V–V": 3.74}, "lowest_mixture_of_other_formulas": [{"formula": "Ca2BiVO6", "space_group": "Cmc2_1", "share_of_atoms": 0.417, "formation_energy_eV_per_atom": -2.703, "structure_is_from": "the Materials Project"}, {"formula": "Bi4V2O11", "space_group": "P2_1/c", "share_of_atoms": 0.354, "formation_energy_eV_per_atom": -1.881, "structure_is_from": "the Materials Project"}, {"formula": "Ca2V2O7", "space_group": "P-1", "share_of_atoms": 0.229, "formation_energy_eV_per_atom": -3.016, "structure_is_from": "the Materials Project"}], "energy_above_that_mixture_meV_per_atom": -39}, "measured": ["Measured at an unlisted temperature: a = 5.428 Å, b = 15.560 Å and c = 11.202 Å (Boje and Müller-Buschbaum, Zeitschrift für anorganische und allgemeine Chemie, 1993; COD 2002619). The relaxed volume is 0.4% larger. In the measured cell, the relaxed fractional coordinates put every atom within 0.06 Å of its measured place.", "Measured: volume 14.78 Å³/atom (diffraction)."], "structure": {"cell": {"a": 5.442, "b": 15.605, "c": 11.184}, "sites": [["Ca", "8c", 0.0059, 0.0527, 0.1408], ["Bi", "8c", 0.044, 0.7326, 0.1526], ["V", "8c", 0.0125, 0.0979, 0.5964], ["O", "8c", 0.0544, 0.1944, 0.6737], ["O", "8c", 0.1246, 0.5237, 0.8172], ["O", "8c", 0.1707, 0.623, 0.0254], ["O", "8c", 0.2057, 0.5669, 0.5476], ["O", "8c", 0.2445, 0.1555, 0.2682]], "relaxed_in": "r²SCAN", "before_relaxation": {"source": "a measured one from the Crystallography Open Database", "space_group": "Pbca", "cell": {"a": 5.428, "b": 15.56, "c": 11.202}, "sites": [["Ca", "8c", 0.0067, 0.0539, 0.1402], ["Bi", "8c", 0.0407, 0.7338, 0.1535], ["V", "8c", 0.0122, 0.0981, 0.596], ["O", "8c", 0.045, 0.194, 0.675], ["O", "8c", 0.122, 0.523, 0.815], ["O", "8c", 0.167, 0.623, 0.024], ["O", "8c", 0.204, 0.569, 0.548], ["O", "8c", 0.248, 0.156, 0.27]]}}, "notes_on_the_results": {"notes": ["Through its 7 O, Ca shares edges with 3 Ca and 2 Bi, and corners with 1 Bi and 5 V. Through its 5 O, Bi shares edges with 2 Ca and 2 Bi, and corners with 1 Ca and 3 V. Through its 4 O, V shares corners with 5 Ca and 3 Bi.", "By learned potentials' estimate, a mixture with Bi₃VO₇ (from OQMD, space group P-1), which is large and not calculated here, lies about 3 meV per atom below the lowest calculated mixture of competing phases. The estimate rests on a structure that a learned potential relaxed, and DFT didn't.", "Learned potentials relaxed some other structures of this formula and put them higher, and DFT didn't calculate them, so one may still be lower. The nearest is in space group P2_1/c, and is estimated to lie about 30 meV per atom higher.", "The relaxed crystal is itself among the listed phases, one from the Materials Project, and the Materials Project or the COD lists a sample in its space group.", "No moments survive from a start with parallel spins.", "The band gap is indirect, from a point near k = (0.27, 0, 0) to Γ. The least direct gap lies at a point near k = (0.13, 0, 0). Here k is in the reciprocal axes of the conventional cell.", "Its band edges weren't searched for again with spin–orbit coupling, so its gap with that may be too wide.", "Without spin–orbit coupling, a wide gap in r²SCAN of an oxide of Bi is typically within about 10% of the measured edge of absorption."]}, "run_times": {"relaxation_and_ground_state": ["The learned potential PET-OMat, first guess at the structure, which DFT may not use (64 atoms): 10 s on 4 vCPUs (AMD EPYC).", "r²SCAN single point (64 atoms, 12 k-points, spin-polarised): 36 s on 16 vCPUs (Intel Xeon).", "r²SCAN single point (64 atoms, 48 k-points): 3 s on one H100 GPU.", "r²SCAN single point (64 atoms, 6 k-points): 25 s on 4 vCPUs (Intel Xeon 6975P-C).", "r²SCAN relaxation (64 atoms, 12 k-points, 8 steps): 73 s on 16 vCPUs (Intel Xeon).", "r²SCAN single point with band energies (64 atoms, 12 k-points, bands at 40 k-points): 4 s on one H100 GPU.", "r²SCAN single point with band energies, 2 runs (64 atoms, 12 k-points): 25 s (bands at 12 k-points) and 27 s (bands at 7 k-points) on 16 vCPUs (AMD EPYC).", "r²SCAN+SOC single point with band energies (64 atoms, 6 k-points, bands at 15 k-points): 70 s on 16 vCPUs (AMD EPYC).", "Together these used 64 vCPU-minutes and 8 s of an H100."]}}